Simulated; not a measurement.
{"film": "organosilicate glass (SiCOH) with one methyl group to three Si", "guest": "Sn", "charge": "0", "method": "Plane-wave PAW DFT in our DFT code, at Γ, in fixed periodic cells with one added atom of the guest. Many starts were proposed by a learned potential, and r²SCAN found every structure here, with a cutoff of 330 eV, coarse grids and a held total spin. Energies are single points at those structures, with a free spin and the program's search for lower electronic states, in r²SCAN, r²SCAN+rVV10 and PBEsol at 570 eV, and in HSE06 and DD-PBE0 at 510 eV. (The cutoffs are smooth, and the program's warnings quote their upper ends, 10% higher.) Another method may prefer another site, spin or path than r²SCAN's. DD-PBE0 is PBE0 with 1/ε∞ of exact exchange, here 0.48. A full shell with a wide gap was tested for a magnetic state only in r²SCAN. There is no spin–orbit coupling, and no thermal or zero-point term. A cell's highest filled and lowest empty Kohn–Sham levels are given where they lie at the guest, shifted for its images, which can put them outside the gap.", "cells": "The film is modelled by 5 periodic cells, with no surface, which were chosen from 12 for a low energy and a wide gap. Each was built from chosen groups, with no dangling bond, by Wooten, Winer and Weaire's bond switching on our own rough springs, at a chosen 1.72 g/cm³, so its chemistry is assumed, and a deposited film has more defects. The learned potential PET-MAD-S 1.6 then relaxed each, with or without a brief anneal, and kept whichever of 60 or more local disturbances lowered it, and r²SCAN+rVV10 relaxed it to zero stress. This record uses 3 of them.", "check_against_measurements": "This film and charge haven't been checked. In the method's main check, which it missed, singly charged ions' barriers in SiO₂ and As₂Se₃ were about a quarter too low. Six looser comparisons were from 56% too low to 31% too high, and four disputed or doubtful measurements were missed by factors of 2 to 9.", "known_errors": "Cells' barriers scatter by a median 21% of their mean. A missed chain leaves a barrier too high, and a missed site too low. Searched twice as hard from another seed, 11 barriers under 2.8 eV moved by a mean of 7% (37% at worst). Higher ones are usually too high: 11 moved by a mean of 12% (39% at worst), mostly downwards. The RPA, at r²SCAN's structures, differed from 113 full shells' barriers by a mean of 4%, and VASP's r²SCAN from 14 barriers by 1%. In cells four times as large, 9 barriers at charge +1 moved by a mean of 1.4%, and 3 other saddles weren't found again. Real films have rarer and deeper traps, and other defects, than a few small cells do.", "film_alone": {"atoms_in_a_cell": {"Si": 30, "C": 10, "O": 55, "H": 30}, "density_g_per_cm3": 1.79, "r²SCAN_permittivity_at_Γ_as_a_median_of_three_cells": {"static": 3.27, "optical": 2.07}, "gap_at_Γ_eV": {"r²SCAN": 6.36, "r²SCAN+rVV10": 6.22, "PBEsol": 5.68, "HSE06": 7.25, "DD-PBE0": 10.12}}, "definitions": "A cell's barrier is the highest top on the lowest chain of hops found that takes the guest from its lowest site to a site at least 10 Å away, and counts from the lowest site. The search, in r²SCAN, pulled the guest from the low sites in many directions, ran elastic bands between some of them, converged the saddles that mattered, and relaxed to both sides of each. The other methods were run only at the first site and r²SCAN's one or two highest tops, so they can miss their own highest. It's that atom's own barrier, with no field and no other defect. The charge is the whole cell's, and the barrier has no correction for its images. The film's strain energy is that of its atoms as they stand, with the guest taken away, over the untouched film. Its lasting change compares the last site with the first, each emptied and relaxed. Two of the film's atoms count as bonded up to 0.33 Å over their covalent radii's sum, unless both are Si, Ge, B or P and they share two or more N, O or C neighbours. A bond is listed as broken or made only if their distance also changes by over 0.5 Å, and a metal's contacts with metals, Si or Ge aren't listed.", "this_charge's_mean_energy_over_the_stablest_at_mid-gap_eV": {"r²SCAN": 0.0, "HSE06": 0.02}, "mean_barrier_eV": {"r²SCAN": 2.09, "r²SCAN+rVV10": 2.06, "PBEsol": 1.87, "HSE06": 2.12, "DD-PBE0": 2.3}, "methods_spread_percent_of_r²SCAN's": 21, "methods_agree_on_the_cells'_order": true, "rates": {"about": "log₁₀ of the rate a second of such a move, from each method's mean barrier, with an assumed prefactor of 10¹³ a second, no field, and the film and the charge unchanged. An error of 0.2 eV is 1.5 powers of ten at 400 °C.", "100 °C": {"r²SCAN": -15.2, "r²SCAN+rVV10": -14.8, "PBEsol": -12.3, "HSE06": -15.6, "DD-PBE0": -18.1, "r²SCAN's_slowest_and_fastest_cells": [-16.3, -14.6]}, "400 °C": {"r²SCAN": -2.6, "r²SCAN+rVV10": -2.4, "PBEsol": -1.0, "HSE06": -2.9, "DD-PBE0": -4.2, "r²SCAN's_slowest_and_fastest_cells": [-3.2, -2.3]}}, "by_cell": {"cell 1": {"search": "9 paths that a learned potential proposed, 200 pulls (6 of them drawing together atoms of the film that had lost a bond) and 9 bands met 119 sites and 26 converged saddles, in 10,554 force calls, of which the last 3,589 gained little or nothing.", "barrier_eV": {"r²SCAN": 2.17, "r²SCAN+rVV10": 2.14, "PBEsol": 1.99, "HSE06": 2.2, "DD-PBE0": 2.38}, "r²SCAN": {"lowest_site": {"film's_bonds_changed": {"broken": {"C–H": 1}}, "neighbours_Å": "H 1.78, C 2.25, O 2.47", "guest's_Bader_charge_e": 0.94, "cell's_moment_μB": 0, "highest_filled_level": {"over_the_film's_valence_edge_eV": 2.46, "share_on_the_guest": 0.5}, "lowest_empty_level": {"over_the_film's_valence_edge_eV": 5.66, "share_on_the_guest": 0.49}, "film's_strain_energy_eV": 4.98, "atoms_within_3.6_Å_of_the_guest_xyz": "H 1.19 0.68 -1.14; C 1.41 -1.60 0.72; O -0.52 -1.57 -1.84; H 0.78 -2.45 1.00; H 1.87 -1.23 1.64; H -0.08 -1.47 2.80; Si 2.66 -2.08 -0.50; O 2.11 -1.87 -2.02; O -3.07 -1.42 -0.98; H 2.22 2.75 -0.19; Si 0.76 -1.92 -2.90; Si -2.01 -2.27 -1.87"}, "highest_top": {"distance_from_the_lowest_site_Å": 0.4, "film's_bonds_changed_since_then": "none", "neighbours_Å": "H 1.84, O 2.57", "guest's_Bader_charge_e": 0.39, "cell's_moment_μB": 0.0, "guest's_Hirshfeld_moment_μB": 0.04, "highest_filled_level": {"over_the_film's_valence_edge_eV": 4.24, "share_on_the_guest": 0.42}, "lowest_empty_level": {"over_the_film's_valence_edge_eV": 5.47, "share_on_the_guest": 0.51}, "film's_strain_energy_eV": 1.77, "atoms_within_3.6_Å_of_the_guest_xyz": "H 1.76 -0.52 -0.08; O -0.18 -1.81 -1.82; C 1.82 -1.77 0.72; H 1.02 -2.50 0.84; H 2.20 -1.45 1.69; H 0.21 -1.67 2.77; O -2.74 -1.71 -1.00; Si -1.65 -2.54 -1.86; H 2.55 2.50 -0.21"}, "hops": [{"top_eV": 2.17, "neighbours_at_the_top_Å": "H 1.84, O 2.57", "next_site_eV": 0.67, "neighbours_there_Å": "O 2.62", "guest_moves_Å": 1.3, "film's_largest_move_Å": 2.8, "lesser_sites_passed": 1}, {"top_eV": 1.54, "neighbours_at_the_top_Å": "O 2.57", "next_site_eV": 1.54, "neighbours_there_Å": "none (the nearest is H at 2.63)", "guest_moves_Å": 7.4, "film's_largest_move_Å": 1.1, "lesser_sites_passed": 2}, {"top_eV": 1.29, "neighbours_at_the_top_Å": "O 2.53", "next_site_eV": 1.75, "neighbours_there_Å": "O 2.54", "guest_moves_Å": 2.0, "film's_largest_move_Å": 1.0}, {"top_eV": 1.89, "neighbours_at_the_top_Å": "H 2.25, O 2.64", "next_site_eV": 1.2, "neighbours_there_Å": "none (the nearest is O at 2.69)", "guest_moves_Å": 3.3, "film's_largest_move_Å": 2.3}], "film's_bonds_changed_at_the_end": {"made": {"C–H": 1}}, "lasting_change_in_the_film_eV": 0.0}}, "cell 2": {"search": "5 paths that a learned potential proposed, 138 pulls (4 of them drawing together atoms of the film that had lost a bond) and 11 bands met 119 sites and 27 converged saddles, in 8,821 force calls, of which the last 4,020 gained little or nothing.", "barrier_eV": {"r²SCAN": 2.05, "r²SCAN+rVV10": 2.02, "PBEsol": 1.78, "HSE06": 2.09, "DD-PBE0": 2.26}, "r²SCAN": {"lowest_site": {"film's_bonds_changed": {"broken": {"C–H": 1}}, "neighbours_Å": "H 1.76, C 2.23", "guest's_Bader_charge_e": 0.92, "cell's_moment_μB": 0, "highest_filled_level": {"over_the_film's_valence_edge_eV": 2.15, "share_on_the_guest": 0.49}, "lowest_empty_level": {"over_the_film's_valence_edge_eV": 5.16, "share_on_the_guest": 0.56}, "film's_strain_energy_eV": 4.87, "atoms_within_3.6_Å_of_the_guest_xyz": "H -0.99 -1.31 0.64; C 1.61 -0.46 1.48; O 1.35 -2.32 -0.54; H 2.40 0.29 1.43; H 1.21 -0.51 2.49; Si 2.14 -2.10 0.91; O -2.14 1.11 2.40; O -0.47 -2.34 -2.44; H 0.88 1.84 2.93"}, "highest_top": {"distance_from_the_lowest_site_Å": 4.9, "film's_bonds_changed_since_then": "none", "neighbours_Å": "H 1.87, O 2.59", "guest's_Bader_charge_e": 0.48, "cell's_moment_μB": 0, "highest_filled_level": {"over_the_film's_valence_edge_eV": 4.14, "share_on_the_guest": 0.42}, "lowest_empty_level": {"over_the_film's_valence_edge_eV": 5.76, "share_on_the_guest": 0.46}, "film's_strain_energy_eV": 1.81, "atoms_within_3.6_Å_of_the_guest_xyz": "H -1.32 0.84 -1.02; H -0.77 2.13 1.16; O -0.60 -1.79 -1.77; C -2.49 -0.03 -0.79; H -3.01 -0.01 0.17; O 1.98 -1.70 -1.72; Si -2.22 -1.70 -1.44; C -0.70 2.24 2.25; H -1.29 1.46 2.74; H -3.00 0.65 -1.48; Si 0.71 -2.24 -2.58; O 3.29 0.10 1.16"}, "hops": [{"top_eV": 2.05, "neighbours_at_the_top_Å": "H 1.87, O 2.59", "next_site_eV": 1.31, "neighbours_there_Å": "none (the nearest is O at 2.66)", "guest_moves_Å": 5.5, "film's_largest_move_Å": 3.3, "lesser_sites_passed": 3}, {"top_eV": 1.07, "neighbours_at_the_top_Å": "none (the nearest is H at 2.33)", "next_site_eV": 1.17, "neighbours_there_Å": "O 2.58", "guest_moves_Å": 4.9, "film's_largest_move_Å": 0.6, "lesser_sites_passed": 2}, {"top_eV": 1.35, "neighbours_at_the_top_Å": "none (the nearest is H at 2.62)", "next_site_eV": 0.96, "neighbours_there_Å": "none (the nearest is H at 2.70)", "guest_moves_Å": 3.4, "film's_largest_move_Å": 0.5}, {"top_eV": 0.83, "neighbours_at_the_top_Å": "none (the nearest is O at 2.86)", "next_site_eV": 1.03, "neighbours_there_Å": "O 2.62", "guest_moves_Å": 2.6, "film's_largest_move_Å": 0.4}], "film's_bonds_changed_at_the_end": {"made": {"C–H": 1}}, "lasting_change_in_the_film_eV": 0.0}}, "cell 3": {"search": "12 paths that a learned potential proposed, 153 pulls (28 of them drawing together atoms of the film that had lost a bond) and 14 bands met 128 sites and 34 converged saddles, in 10,427 force calls, of which the last 3,650 gained little or nothing.", "barrier_eV": {"r²SCAN": 2.05, "r²SCAN+rVV10": 2.03, "PBEsol": 1.85, "HSE06": 2.07, "DD-PBE0": 2.26}, "r²SCAN": {"lowest_site": {"film's_bonds_changed": {"broken": {"C–H": 1}}, "neighbours_Å": "H 1.77, C 2.24, O 2.62", "guest's_Bader_charge_e": 0.93, "cell's_moment_μB": 0, "highest_filled_level": {"over_the_film's_valence_edge_eV": 2.43, "share_on_the_guest": 0.53}, "lowest_empty_level": {"over_the_film's_valence_edge_eV": 5.56, "share_on_the_guest": 0.55}, "film's_strain_energy_eV": 4.96, "atoms_within_3.6_Å_of_the_guest_xyz": "H 0.72 0.48 1.55; C -0.89 2.01 -0.40; O -2.09 -0.56 1.48; H -1.09 2.00 -1.47; H -1.86 2.02 0.11; Si -0.02 3.54 0.06; H -0.66 -0.46 -3.49"}, "highest_top": {"distance_from_the_lowest_site_Å": 0.5, "film's_bonds_changed_since_then": "none", "neighbours_Å": "H 1.85, O 2.54", "guest's_Bader_charge_e": 0.41, "cell's_moment_μB": 0, "highest_filled_level": {"over_the_film's_valence_edge_eV": 4.31, "share_on_the_guest": 0.46}, "lowest_empty_level": {"over_the_film's_valence_edge_eV": 5.63, "share_on_the_guest": 0.56}, "film's_strain_energy_eV": 1.7, "atoms_within_3.6_Å_of_the_guest_xyz": "H 0.04 1.75 0.61; O -2.10 -0.17 1.42; C -0.79 2.47 -0.41; H -0.77 2.30 -1.48; H -1.82 2.41 -0.05"}, "hops": [{"top_eV": 2.05, "neighbours_at_the_top_Å": "H 1.85, O 2.54", "next_site_eV": 0.75, "neighbours_there_Å": "none (the nearest is O at 2.67)", "guest_moves_Å": 3.2, "film's_largest_move_Å": 1.8, "lesser_sites_passed": 1}, {"top_eV": 1.85, "neighbours_at_the_top_Å": "O 2.61", "next_site_eV": 1.33, "neighbours_there_Å": "O 2.57", "guest_moves_Å": 7.1, "film's_largest_move_Å": 0.5, "lesser_sites_passed": 1}], "film's_bonds_changed_at_the_end": {"made": {"C–H": 1}}, "lasting_change_in_the_film_eV": 0.0}}}, "doubts": ["Some of these results are doubtful; see the notes after them."], "notes_on_the_results": {"doubts": ["In cell 3 the single points put the barrier far from the search's own, so an electronic state probably differs."]}, "run_times": ["further relaxations at one charge, in r²SCAN at the searches' cutoff, in our DFT code, 3 runs (126 atoms): 1,636 to 2,159 s each on 8 vCPUs (Intel Xeon).", "a stretch of the search for hops, in r²SCAN at the searches' cutoff, in our DFT code, 8 runs (126 atoms): 1,494 to 7,572 s each on 16 vCPUs (AMD EPYC, AMD EPYC 9755, Intel Xeon, Intel Xeon 6975P-C, Intel Xeon Platinum 8488C).", "searches for saddles and their ends with a learned potential, and not DFT, 6 runs (126 atoms): 301 to 871 s each on one shared H100.", "saddles from proposed paths, in r²SCAN at the searches' cutoff, in our DFT code, 3 runs (126 atoms): 2,617 to 9,938 s each on 8 vCPUs (AMD EPYC, Intel Xeon).", "single points in r²SCAN, with the search for lower states, in our DFT code, 8 runs (125 to 126 atoms): 273 to 3,867 s each on 8 vCPUs (AMD EPYC, AMD EPYC 9755, Intel Xeon).", "single points in r²SCAN, then r²SCAN+rVV10, then PBEsol, with the search for lower states, in our DFT code, 7 runs (126 atoms): 141 to 915 s each on 8 vCPUs (AMD EPYC, AMD EPYC 9755, Intel Xeon).", "single points in HSE06, then DD-PBE0, with the search for lower states, in our DFT code, 7 runs (126 atoms): 29 to 44 s each on one H100.", "relaxations of the film with the guest taken out, in r²SCAN at the searches' cutoff, in our DFT code, 3 runs (125 atoms): 242 to 395 s each on 4 vCPUs (AMD EPYC 9755, Intel Xeon).", "bands that could complete a lower chain, in r²SCAN at the searches' cutoff, in our DFT code, 2 runs (126 atoms): 21 to 76 s each on one H100."]}